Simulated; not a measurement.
{"property": "binding of a point defect to a dislocation", "host": "ZnSe", "host_structure": "zinc-blende", "dislocation": "perfect screw dislocation", "burgers_vector": "1/2⟨110⟩, 4.01 Å long", "line": "⟨110⟩", "form": "another bonding, which relaxed from the start 'glide set, reconstructed with a double period'", "defect": "S in place of Se", "series": ["Substitutes for Se, and its vacancy, at the perfect screw dislocation (glide set) in ZnSe, by defect", "S in place of Se at the dislocations of ZnSe, by dislocation"], "definition": "The defect's energy in the perfect crystal less that at its best place found at the core, each over the same cell without it, so that a positive value means attraction. The defect is defined by the atoms added and removed, and may take any shape. The main value has the Fermi level at the middle of each method's own gap, and on each side the charge that HSE06 makes stable there, among those found. The cores' own bands keep their filling.", "cell": "A periodic cell of 576 atoms, 16.0 Å long along the line, has two straight dislocations of opposite sign. Each lies 20 Å from the nearest other, and the cell was strained to cancel its mean stress, except along the line. They were begun undissociated, and the cell is too small for widely split partials. One dislocation takes the defect.", "method": "Plane-wave PAW DFT in our DFT code, at 0 K, with no vibrations or spin–orbit coupling. Every run has a cutoff of 330 eV (the middle of its fade, and below the program's default for many elements), with our DFT code's larger frozen core for Se, and Gaussian smearing of 0.01 eV. r²SCAN relaxed the structures, at its own lattice. The values in HSE06 and a dielectric-dependent r²SCAN hybrid (15.6% exact exchange, which is 1/ε∞ in r²SCAN) are single points on those. Each supercell's energy follows our DFT code's search for lower electronic states, magnetic ones included. The reference is a perfect supercell of 576 atoms with the same length along the line. Forces are under 0.02 eV/Å, at the k-point (¼, ¼, ¼). Charged cells have Kumagai and Oba's correction, with r²SCAN's static permittivity (a mean of 9.5), and the two cells are aligned by the potential at the atoms farthest from the cores. A charge counts only where our own test finds its carriers bound to the defect, and not spread through the cell or along a core. A carrier that only a hybrid's own relaxation would trap is missed.", "search": "At the core the learned potential PET-MAD made 56 relaxations, from unlike sites and from random leaps. At each charge of the main search another learned potential relaxed 34 starts. DFT relaxed 15 structures: the lowest of those and some sites picked for their strain or bonding, and at other charges its own lowest and some with a bond opened. The perfect crystal was searched likewise, with 3 in DFT.", "known_errors": "This kind of calculation missed its small check against measurements. In Si, r²SCAN binds neutral O 44% and neutral B 90% more strongly than measured, and neutral Au 53% more weakly, though measurements average over sites. A weaker check of sites, mostly against images of nitride alloys, passed with 9 of 10: in eight cases in GaN, AlN and diamond (four from one experiment) r²SCAN puts the solute on the observed side of the core, as its size alone would, and in GaN it picks the dislocation that gathers more Al, but not the one that gathers more Mg. Binding energies in other hosts, and the charge levels, are unchecked. In 15 repeats, a cell with 1.8 times the atoms changed r²SCAN's binding by 0.025 eV (3%) on average, and by up to 0.08 eV (20%) for a charged dopant in GaAs. In 5, a longer line changed it by 0.016 eV (1%) on average. In 29 random cases, two searches from different seeds, one twice as wide and neither with exchanges of atoms, gave main values within 0.05 eV in 25. For a vacancy and an interstitial in SiC they differed by 0.6 and 0.7 eV (19 and 66%). In 6 cases the energy at some charge differed by over 0.1 eV, so the other charges and the levels are less sure. On 67 bindings in 14 semiconductors, r²SCAN in VASP differed by 0.024 eV (2%) on average, and at most by 0.18 eV (43%), for Cu in InP. That leaves out five in which VASP ended in another spin state, and those in which it gave no value. In 58 tests of r²SCAN, PBEsol and RPBE on small cells, these settings gave forces within 0.5% of those at 600 eV with the default cores.", "charge": {"at_the_core": 0, "in_the_perfect_crystal": 0}, "binding_energy_eV": {"r²SCAN": 0.05, "HSE06": 0.04, "dielectric-dependent r²SCAN hybrid": 0.06}, "agreement": "All find attraction. They span 0.02 eV, or 40% of their mean size.", "by_charge": {"+2": {"r²SCAN at the core": "4 Zn at 2.31–2.39 Å, 0.0 μB, but not stable while the clean core is neutral, so the core itself may hold these carriers", "r²SCAN in the perfect crystal": "leaves holes in a band"}, "+1": {"r²SCAN at the core": "3 Zn at 2.19–2.30 Å, 1.0 μB, but not stable while the clean core is neutral, so the core itself may hold these carriers", "r²SCAN in the perfect crystal": "not calculated"}, "0": {"r²SCAN at the core": "3 Zn at 2.20–2.31 Å, 0.0 μB", "r²SCAN in the perfect crystal": "4 Zn at 2.36 Å, 0.0 μB", "binding_eV": {"r²SCAN": 0.05, "HSE06": 0.04}}, "−2": {"r²SCAN at the core": "leaves electrons in a band", "r²SCAN in the perfect crystal": "leaves electrons in a band"}}, "charge_levels": {"about": "Transitions between the charges that count, in eV above the perfect crystal's valence edge, so with no shallow, hydrogen-like ones. HSE06 has only the charges that r²SCAN makes stable, or nearly so, in or near its gap, at the core or in the crystal. The core's are given only within the window in which the clean core stays neutral, as judged by the clean array's bands and by opening or forming a bond to trap two carriers, with like trials of one. Here it's narrowed by a deeper trap, which separate runs found by relaxing a guest's charged form without the guest.", "r²SCAN": {"crystal's_gap": 1.88, "in_the_perfect_crystal": "none found", "window": [0.12, 1.77], "at_the_core": "none found", "binding_eV_with_the_Fermi_level_at_the_window's_ends": [0.05, 0.05]}, "HSE06": {"crystal's_gap": 2.42, "in_the_perfect_crystal": "none found", "window": [0.4, 2.31], "at_the_core": "none found", "binding_eV_with_the_Fermi_level_at_the_window's_ends": [0.06, 0.04]}}, "by_place": {"about": "r²SCAN's binding at each unlike place that it relaxed, with the charge 0 there and in the perfect crystal.", "columns": ["x from the core's middle (Å)", "y", "the clean site's volume (% over the crystal's)", "nearest atoms", "binding (eV)"], "rows": [[0.7, -0.7, 8.6, "3 Zn at 2.20–2.31 Å", 0.05], [4.0, -0.8, -2.4, "4 Zn at 2.32–2.50 Å", 0.01], [-10.2, 9.2, 0.2, "4 Zn at 2.36–2.37 Å", -0.01, "between the dislocations"], [1.7, -4.0, -0.5, "4 Zn at 2.34–2.40 Å", -0.01]]}, "structures_in_r²SCAN": {"about": "Of the main states. Atoms are given in Å from the guest, with z along the line, and at the core y normal to {111}. The crystal's nearest neighbours are 2.45 Å apart. A Löwdin charge depends on its basis, and suits only a comparison of the two places.", "clean_core": {"period_ang": 4.01, "in_8.01_ang_of_line": {"rings_of_3_4_5_or_7_atoms": {}, "atoms_without_their_four_usual_neighbours": {"Se bonded to 3 Zn": 2, "Zn bonded to 3 Se": 2}}, "shortest_and_longest_bonds_ang": {"Zn–Se": [2.31, 2.59]}, "least_and_greatest_bond_angle_deg": [86, 135]}, "at_the_core": {"ang_from_the_core's_middle": 1.0, "clean_site's_Voronoi_volume_percent_over_the_crystal's": 8.6, "clean_site's_neighbours": {"Zn": 3}, "electron's_potential_energy_at_the_clean_site_over_the_far_atoms'_eV": 0.5, "nearest_atoms": "3 Zn at 2.20–2.31 Å", "ang_off_its_site": 0.16, "host_atoms_that_moved_over_0.3_bonds": 0, "Lowdin_charge_e": -1.08, "moment_added_to_the_cell_muB": 0.0, "atoms": ["S 0.00 0.00 0.00", "Zn -1.74 1.07 0.80", "Zn -0.15 -2.29 0.12", "Zn 1.93 0.75 1.03", "Se 3.25 -0.01 -1.06", "Zn 1.97 0.79 -2.97", "Se 0.98 -3.22 -1.84", "Se -1.66 3.46 0.44", "Se -0.03 0.05 3.88", "Zn -1.85 1.15 -3.22", "Se -2.49 -3.11 -0.30", "Se 0.99 -3.23 2.15", "Se -3.88 0.13 1.24", "Se -0.04 0.05 -4.10", "Se 1.85 3.21 1.76", "Zn 0.71 4.13 -0.15", "Zn 3.29 -2.43 -1.46", "Se 1.86 3.23 -2.25", "Se 3.26 -0.01 2.93"]}, "in_the_perfect_crystal": {"nearest_atoms": "4 Zn at 2.36 Å", "ang_off_its_site": 0.0, "host_atoms_that_moved_over_0.3_bonds": 0, "Lowdin_charge_e": -1.08, "moment_added_to_the_cell_muB": 0.0, "relaxation_volume_from_the_cell's_pressure_ang3": -6.8, "atoms": ["S 0.00 0.00 0.00", "Zn 0.00 -2.36 0.00", "Zn -1.11 0.79 1.93", "Zn 2.23 0.79 0.00", "Zn -1.11 0.79 -1.93", "Se -1.15 3.25 1.99", "Se 1.15 -3.25 1.99", "Se -1.15 3.25 -1.99", "Se -3.44 0.00 1.99", "Se -3.44 0.00 -1.99", "Se 3.45 0.00 1.99", "Se 1.15 -3.25 -1.99", "Se 2.30 3.25 0.00", "Se -2.30 -3.25 0.00", "Se 3.45 0.00 -1.99", "Se 0.00 0.00 3.98", "Se 0.00 0.00 -3.98"]}}, "run_times": ["r²SCAN relaxation of the host alone in the dipole's cell, with a search for lower electronic states, in our DFT code (576 atoms): 44 s on one H100.", "a search of a defect's sites and shapes, with the learned potential PET-MAD, 2 runs (576 atoms): 215 to 303 s each on 16 vCPUs (AMD EPYC, AMD EPYC 9755).", "r²SCAN relaxation of the defect in the dipole's cell, with a search for lower electronic states, in our DFT code, 15 runs (576 atoms): 42 to 88 s each on one H100.", "relaxations with a learned potential, and not DFT, 7 runs (576 atoms): 3 to 10 s each on one shared H100.", "r²SCAN relaxation of the host after the guest has left, in the dipole's cell, with a search for lower electronic states, in our DFT code, 4 runs (576 atoms): 51 to 69 s each on one H100.", "HSE06 single point of the defect in the dipole's cell, with a search for lower electronic states, in our DFT code, 4 runs (576 atoms): 96 to 105 s each on one H100.", "HSE06 single point of the host alone in the dipole's cell, with a search for lower electronic states, in our DFT code (576 atoms): 98 s on one H100.", "r²SCAN relaxation of carriers that the clean core traps, in the dipole's cell, with a search for lower electronic states, in our DFT code, 8 runs (576 atoms): 47 to 140 s each on one H100.", "dielectric-dependent r²SCAN hybrid single point of the defect in the dipole's cell, with a search for lower electronic states, in our DFT code (576 atoms): 140 s on one H100.", "dielectric-dependent r²SCAN hybrid single point of the host alone in the dipole's cell, with a search for lower electronic states, in our DFT code (576 atoms): 144 s on one H100.", "r²SCAN relaxation of the host alone in the perfect supercell, with a search for lower electronic states, in our DFT code (576 atoms): 46 s on one H100.", "r²SCAN relaxation of the defect in the perfect supercell, with a search for lower electronic states, in our DFT code, 3 runs (576 atoms): 44 to 55 s each on one H100.", "HSE06 single point of the defect in the perfect supercell, with a search for lower electronic states, in our DFT code (576 atoms): 102 s on one H100.", "HSE06 single point of the host alone in the perfect supercell, with a search for lower electronic states, in our DFT code (576 atoms): 96 s on one H100.", "dielectric-dependent r²SCAN hybrid single point of the defect in the perfect supercell, with a search for lower electronic states, in our DFT code (576 atoms): 137 s on one H100.", "dielectric-dependent r²SCAN hybrid single point of the host alone in the perfect supercell, with a search for lower electronic states, in our DFT code (576 atoms): 143 s on one H100."]}